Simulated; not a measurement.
{"formula": "SrCO3", "space_group": "Pnma", "property": "point defect", "of": {"defect": "interstitial H"}, "method": {"name": "r²SCAN supercell at one k-point, searched from several starting structures in PBEsol, corrected for its size, and set against HSE06's band edges", "program": "VASP 6.6.1, with our DFT code for the band edges and the permittivity, and pydefect 0.10.1 for the correction", "known_error": "Hydrogen's levels were 0.07 eV from measured ones on average in eight semiconductors, though in wide gaps it came out deep where a shallow state is also seen; formation energies were 0.5 eV off for Schottky and Frenkel pairs, nearly all in halides, and a like calculation of neutral oxygen vacancies was 0.8 eV off."}, "notes": ["Charges from +1 to −1 were calculated, in a supercell of 80 atoms whose images lie 10.3 Å apart. There, at one mean-value k-point, away from Γ, VASP relaxed twelve defect structures with PBEsol, and then, with r²SCAN, the best at each charge that the defect held. A relaxation stops, often at its first step in the second functional, once it is predicted to gain under 4 meV more in the first or 8 meV in the second, and that gain is counted. One that runs out of steps may have up to 50 meV left. The size correction (after Kumagai and Oba) uses a static permittivity of 6.3 to 7.9 by axis.", "Only its likeliest places were calculated, so a lower one may have been missed. Only the nearest neighbours are listed, so longer bonds may be left out. HSE06 often makes so wide a gap too narrow, by a few tenths of an eV or, in the widest, by over 2 eV, so levels may lie further from one edge or both than is given, and one just inside the true gap may be missed. The edges' error also passes into the formation energies of charged states, and of those with a shallow or localised carrier.", "The remaining notes are on the crystal's structure and ground state.", "The gap in r²SCAN is typically 20 to 30% too narrow, by our tests."], "values": {"host_band_gap_eV": 6.44, "stable_charges": [1, -1], "transition_levels": [{"charges": "+1/-1", "above_valence_band_eV": 3.55, "below_conduction_band_eV": 2.89}], "formation_energy_with_fermi_level_at_valence_band_top_eV": {"+1": -1.15, "-1": 5.96}, "formation_energy_with_fermi_level_in_mid_gap_eV": 2.07, "growth_for_these_energies": {"favours_the_defect": "most", "chemical_potentials_from_elements_at_0_K_eV": {"H": -0.71}, "in_equilibrium_with": ["H₂ gas at 1000 K and 1 bar"]}}, "structure": {"cell": {"a": 5.987, "b": 5.114, "c": 8.434}, "sites": [["Sr", "4c", 0.2434, 0.25, 0.0837], ["C", "4c", 0.087, 0.25, 0.7416], ["O", "4c", 0.0963, 0.25, 0.5894], ["O", "8d", 0.0876, 0.0321, 0.8183]], "relaxed_in": "r²SCAN", "starting_structure": "a measured one from the Crystallography Open Database"}, "ground_state": {"method": "r²SCAN", "program": "our DFT code", "energy_above_hull_meV_per_atom": 0, "magnetic_order": "none"}, "notes_on_the_results": {"notes": ["Aligned by the mean electrostatic potential, HSE06's valence-band top lies 0.89 eV below r²SCAN's, and its conduction-band bottom 0.46 eV above r²SCAN's, whose gap is 5.09 eV with the supercell's settings. Unless it is said below, a deep level stays put while those edges move, so its depth changes by that edge's shift.", "The level (+1/−1) takes more than one electron at once (negative U), and there the charge 0 lies 1.14 eV higher.", "At a charge of +1, it has 1 O at 1.10 Å. At a charge of −1, it has 1 C at 1.10 Å.", "With the Fermi level at the valence-band top, the formation energy is 3.54 eV at a charge of 0. By these runs that charge is never stable.", "H₂ is taken as no richer than at 1000 K and 1 bar, and all else is at 0 K. Steam and hydrogen's other gaseous compounds are counted only as solids at 0 K, so in a crystal that hydrogen reduces easily the true formation energy is higher. With the Fermi level less than 1.15 eV above the valence-band top, or less than 0.49 eV below the conduction-band bottom, its energy is below zero, so it would form until it had pushed the Fermi level back."]}, "run_times": {"this_property": ["Our DFT code, r²SCAN single point (20 atoms, 36 k-points): 4 s on 4 vCPUs (AMD EPYC).", "Our DFT code, HSE06 single point with band energies (20 atoms, 24 k-points, bands at 1 k-point): 35 s on 16 vCPUs (Intel Xeon).", "Our DFT code, r²SCAN single point with band energies (20 atoms, 90 k-points, bands at 4 k-points): 10 s on 4 vCPUs (AMD EPYC).", "Our DFT code, r²SCAN DFPT Γ-point phonons, permittivity and Born charges with their ground state (20 atoms, 36 k-points, further k-points of its own for the field's response): 32 s on 16 vCPUs (AMD EPYC).", "pydefect, finite-size charge corrections, 12 runs: 2 to 3 s each on 4 vCPUs, summing to 26 s.", "Its runs, timed or not, include those on the perfect crystal, and any on an element, but not those behind its hull of competing phases."]}}